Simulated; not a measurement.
{"material": "amorphous DyLaO₃ on monolayer MoS₂", "family": "amorphous insulators on monolayer channels", "design": {"channel": "MoS2", "host": "Dy", "guest": "La", "share": 0.5, "nitrogen": 0}, "what": "one periodic stack of partly crystallised DyLaO₃ and monolayer MoS₂, with two interfaces", "formula": "Dy21La21Mo12H8O67S24", "method": "A stack is periodic, with one perfect trigonal prismatic sheet of 12 formula units between the two faces of a film of the insulator. The film was melted and quenched alone by the learned potential PET-MAD, with every mass set to 25 u, and four hydrogens on each face, which extra anions balance (two H₂O in an oxide). Restraints kept it within 21 Å, the anions apart, and each hydrogen on an anion near its face. That potential, with D3's dispersion, laid the sheet on the film and set the stack's height. Then r²SCAN+rVV10 relaxed its atoms for up to about eight steps at Γ, and r²SCAN at one other k-point lined up the sheet and the film's middle by the potentials at their atoms. The insulator's edges are medians over 6 cells of the glass alone, which PET-MAD quenched and r²SCAN relaxed. They are from PBE0 with 1/ε∞ of exact exchange, in one snapshot of PET-MAD's zero-point and 300 K vibrations. The sheet is cut from the 2H crystal, as r²SCAN+rVV10 relaxes that. Its edges are the free sheet's in HSE06, each moved as spin–orbit coupling moves r²SCAN's. The code is our DFT code, but for the crystal, the spin–orbit shifts and the glass's ε∞, which are VASP's.", "check_against_measurements": {"summary": "This method failed its check, against 20 barriers for holes by photoemission on MoS₂ and WS₂ of one or more layers. A change of insulator was 1.31 eV off (root mean square), where 0.5 was allowed and predicting no change gives 1.28. The values were 1.0 eV off, and the worst, one each of TiO₂ and ZnO, 2.5 eV. Three changes of channel on silica were 0.95 eV off, against 0.57. Six conduction edges by internal photoemission were from 0.4 eV too low to 1.4 eV too high. These figures are from before hydrogen was tethered to the anions in the melt. The channel's gap, which the barrier for electrons subtracts, is unchecked, as are the density, the permittivity and the bonds.", "properties": {}}, "known_limit": "Where our DFT code holds a lanthanide's 4f shell in the core, it uses pslibrary's PAW files with an added f projector. That projector was set by agreement with VASP, so a repeat in VASP isn't wholly independent.", "caveats": ["The barriers rest on the dipoles of the film's faces, which the potential and the assumed amount of hydrogen set, and the standard errors leave that out. The potential feels no long-range field, and nothing keeps a film unpolarised. So a stack's barriers are for the film's middle, between faces whose own can differ by 2 eV. An insulator that is grown on a sheet may meet it quite differently, and its screening of the sheet's gap isn't included.", "A stack has a gap if r²SCAN gives it over 0.3 eV at its one k-point. The others are averaged in, and the mean is unsound if they are the majority.", "The learned potential treated Dy as Y. DFT has Dy with its 4f shell in the core, so the edges leave out any 4f levels.", "By our own rule, a cell is partly crystallised if its cations' strongest Bragg peak is over half a perfect crystal's. Glassy ones have 0.15 to 0.4 of it, and some lie between.", "The hybrid's gaps of these glasses can miss those of real films by about 2 eV either way. Silica's is 9.9 eV against a measured 8.9 (Afanas'ev and Stesmans, 2000).", "The quick quench leaves defects in some films, such as molecules of water, or silicon with under four anions."], "this_stack": {"electron_barrier_ev": 3.396, "hole_barrier_ev": -0.205, "r2scan_gap_at_one_k_point_ev": 0.955}, "mean_of_all_stacks": {"electron_barrier_ev": 3.378, "hole_barrier_ev": -0.187, "percent_with_a_gap": 100.0}, "partly_crystallised": true, "strongest_bragg_peak_of_the_cations": 0.563, "closest_pair_across_without_hydrogen": {"atoms": "S–O", "angstrom": 2.87}, "hydrogens_on_no_anion": 0, "oxygens_with_two_or_more_hydrogens": 1, "quench_ps": 15.3, "structure_from_learned_potential": {"lattice_angstrom": [[11.0, 0.0, 0.0], [-5.5, 9.526, 0.0], [0.0, 0.0, 25.43]], "sites_fractional": [["Mo", 0.186, 0.6656, 0.0478], ["S", 0.8531, 0.3321, 0.9873], ["S", 0.8522, 0.3321, 0.1097], ["Mo", 0.354, 0.9979, 0.0483], ["S", 0.0188, 0.6651, 0.9872], ["S", 0.02, 0.6643, 0.1099], ["Mo", 0.1851, 0.164, 0.0487], ["S", 0.8529, 0.8319, 0.9882], ["S", 0.8507, 0.8299, 0.1098], ["Mo", 0.3528, 0.4983, 0.0469], ["S", 0.0181, 0.1661, 0.9884], ["S", 0.0192, 0.1653, 0.1103], ["Mo", 0.5192, 0.8323, 0.0471], ["S", 0.1842, 0.4972, 0.9865], ["S", 0.1864, 0.4986, 0.1084], ["Mo", 0.5199, 0.3302, 0.0473], ["S", 0.1865, 0.9973, 0.9884], ["S", 0.1869, 0.9982, 0.1097], ["Mo", 0.6862, 0.6636, 0.0473], ["S", 0.3509, 0.3294, 0.9863], ["S", 0.3534, 0.332, 0.108], ["Mo", 0.8515, 0.9983, 0.0492], ["S", 0.52, 0.6651, 0.9855], ["S", 0.521, 0.6657, 0.1073], ["Mo", 0.6858, 0.1655, 0.0481], ["S", 0.3523, 0.8321, 0.9864], ["S", 0.3532, 0.8308, 0.1089], ["Mo", 0.8533, 0.4979, 0.0482], ["S", 0.5195, 0.1637, 0.9868], ["S", 0.5194, 0.1651, 0.1092], ["Mo", 0.0193, 0.8303, 0.049], ["S", 0.6871, 0.4971, 0.9865], ["S", 0.6864, 0.4978, 0.1083], ["Mo", 0.0178, 0.3315, 0.0488], ["S", 0.6876, 0.9996, 0.987], ["S", 0.6834, 0.9982, 0.109], ["O", 0.6678, 0.5052, 0.6416], ["La", 0.6576, 0.5709, 0.5579], ["La", 0.1936, 0.0301, 0.324], ["Dy", 0.6716, 0.9109, 0.4889], ["La", 0.3292, 0.548, 0.5044], ["La", 0.1268, 0.6384, 0.4089], ["O", 0.6304, 0.8474, 0.4059], ["O", 0.4268, 0.4084, 0.5263], ["O", 0.4167, 0.5934, 0.6459], ["Dy", 0.585, 0.7331, 0.235], ["O", 0.3, 0.5227, 0.3038], ["O", 0.4243, 0.318, 0.7666], ["O", 0.4218, 0.2582, 0.655], ["Dy", 0.6585, 0.3554, 0.796], ["La", 0.4497, 0.9829, 0.3951], ["O", 0.342, 0.5495, 0.8045], ["O", 0.4977, 0.8219, 0.3002], ["O", 0.8816, 0.083, 0.7167], ["O", 0.027, 0.3074, 0.2338], ["La", 0.3716, 0.2564, 0.4498], ["La", 0.5751, 0.7036, 0.8095], ["O", 0.0214, 0.1339, 0.5856], ["Dy", 0.9069, 0.3881, 0.2787], ["O", 0.1386, 0.1005, 0.7927], ["O", 0.294, 0.2351, 0.2713], ["O", 0.9273, 0.3726, 0.64], ["O", 0.4855, 0.1239, 0.3262], ["La", 0.875, 0.6854, 0.3218], ["O", 0.6474, 0.6509, 0.3055], ["O", 0.4553, 0.1435, 0.5603], ["Dy", 0.1853, 0.8249, 0.6727], ["Dy", 0.8499, 0.0212, 0.3843], ["O", 0.7303, 0.3893, 0.5523], ["O", 0.1862, 0.3119, 0.4538], ["O", 0.9006, 0.987, 0.4675], ["O", 0.9954, 0.7056, 0.6204], ["O", 0.7507, 0.0859, 0.5518], ["Dy", 0.303, 0.9198, 0.5381], ["Dy", 0.8014, 0.8498, 0.7147], ["O", 0.1453, 0.7413, 0.4914], ["O", 0.07, 0.3307, 0.8248], ["O", 0.9154, 0.6334, 0.4086], ["Dy", 0.9291, 0.0941, 0.2591], ["O", 0.9828, 0.8034, 0.7257], ["O", 0.4212, 0.4031, 0.3764], ["O", 0.2376, 0.8235, 0.3465], ["O", 0.3725, 0.6442, 0.2067], ["O", 0.957, 0.8908, 0.3718], ["O", 0.314, 0.809, 0.6086], ["O", 0.7766, 0.1404, 0.4414], ["Dy", 0.5944, 0.0442, 0.2674], ["La", 0.5334, 0.8221, 0.6227], ["Dy", 0.1776, 0.4758, 0.6511], ["O", 0.1321, 0.6087, 0.7092], ["O", 0.8723, 0.7326, 0.5249], ["La", 0.0294, 0.8619, 0.811], ["O", 0.5645, 0.4673, 0.8549], ["O", 0.335, 0.9827, 0.7303], ["O", 0.6261, 0.0719, 0.6524], ["O", 0.9947, 0.9169, 0.2577], ["O", 0.0203, 0.0097, 0.8918], ["Dy", 0.4927, 0.659, 0.3586], ["O", 0.6884, 0.2701, 0.2336], ["Dy", 0.8582, 0.1429, 0.6354], ["Dy", 0.5595, 0.0439, 0.7349], ["La", 0.1226, 0.5518, 0.799], ["Dy", 0.1885, 0.3683, 0.3665], ["O", 0.0167, 0.4214, 0.3583], ["La", 0.8728, 0.5397, 0.6945], ["La", 0.2662, 0.2114, 0.5878], ["O", 0.317, 0.5973, 0.4161], ["O", 0.5372, 0.4975, 0.2179], ["La", 0.8011, 0.3577, 0.4059], ["La", 0.8832, 0.1241, 0.8022], ["O", 0.7779, 0.8677, 0.6301], ["Dy", 0.6107, 0.2673, 0.63], ["O", 0.1534, 0.4637, 0.564], ["La", 0.9822, 0.2224, 0.5036], ["O", 0.7931, 0.1352, 0.3142], ["O", 0.2534, 0.0291, 0.4161], ["O", 0.9682, 0.4273, 0.4742], ["O", 0.0123, 0.6114, 0.2675], ["O", 0.59, 0.8581, 0.7406], ["La", 0.2563, 0.7179, 0.2642], ["Dy", 0.6351, 0.1792, 0.5119], ["O", 0.4836, 0.9488, 0.4886], ["O", 0.5658, 0.2277, 0.4382], ["Dy", 0.0116, 0.861, 0.4558], ["La", 0.2841, 0.3283, 0.8317], ["La", 0.5283, 0.3571, 0.2985], ["La", 0.269, 0.4052, 0.2229], ["O", 0.225, 0.3196, 0.6801], ["O", 0.3693, 0.9573, 0.2322], ["O", 0.1599, 0.7541, 0.8499], ["O", 0.6651, 0.3084, 0.7152], ["O", 0.1534, 0.0006, 0.5284], ["O", 0.7579, 0.4324, 0.3264], ["O", 0.1629, 0.0046, 0.6433], ["La", 0.9807, 0.5514, 0.5499], ["Dy", 0.4813, 0.4641, 0.6929], ["O", 0.5536, 0.7229, 0.5376], ["Dy", 0.2569, 0.1384, 0.7176], ["O", 0.6804, 0.164, 0.8041], ["O", 0.7206, 0.9573, 0.2258], ["O", 0.0533, 0.1524, 0.3373], ["O", 0.8256, 0.8806, 0.8074], ["O", 0.6512, 0.6276, 0.7432], ["Dy", 0.9756, 0.8971, 0.5888], ["O", 0.8822, 0.5117, 0.787], ["H", 0.6901, 0.2793, 0.1959], ["H", 0.0124, 0.8897, 0.2238], ["H", 0.5613, 0.471, 0.1851], ["H", 0.3524, 0.9911, 0.1998], ["H", 0.5969, 0.4831, 0.8908], ["H", 0.2077, 0.78, 0.8832], ["H", 0.0955, 0.0366, 0.9174], ["H", 0.9381, 0.9581, 0.9141]]}, "structure_after_r2scan": {"lattice_angstrom": [[11.0, 0.0, 0.0], [-5.5, 9.526, 0.0], [0.0, 0.0, 25.43]], "sites_fractional": [["Mo", 0.1979, 0.6565, 0.0489], ["S", 0.865, 0.3231, 0.9869], ["S", 0.8633, 0.3225, 0.1102], ["Mo", 0.3646, 0.9883, 0.0489], ["S", 0.0312, 0.6567, 0.9874], ["S", 0.0306, 0.6552, 0.1106], ["Mo", 0.1959, 0.1552, 0.0491], ["S", 0.8631, 0.822, 0.988], ["S", 0.8621, 0.8213, 0.1107], ["Mo", 0.3639, 0.4898, 0.0487], ["S", 0.0292, 0.1575, 0.9886], ["S", 0.0296, 0.1554, 0.1112], ["Mo", 0.5305, 0.8227, 0.0482], ["S", 0.1967, 0.4892, 0.9873], ["S", 0.1972, 0.4899, 0.1101], ["Mo", 0.5301, 0.3217, 0.0481], ["S", 0.1982, 0.9886, 0.9886], ["S", 0.1976, 0.9887, 0.1108], ["Mo", 0.6965, 0.6552, 0.0482], ["S", 0.3618, 0.3215, 0.9871], ["S", 0.3637, 0.3217, 0.1097], ["Mo", 0.8628, 0.9891, 0.0492], ["S", 0.53, 0.6555, 0.9867], ["S", 0.5312, 0.6574, 0.1099], ["Mo", 0.697, 0.1562, 0.0479], ["S", 0.3636, 0.8221, 0.987], ["S", 0.365, 0.8218, 0.1105], ["Mo", 0.8648, 0.4893, 0.0484], ["S", 0.5298, 0.155, 0.9867], ["S", 0.5306, 0.1556, 0.1099], ["Mo", 0.0302, 0.8217, 0.0494], ["S", 0.6975, 0.4886, 0.9869], ["S", 0.6976, 0.4882, 0.1093], ["Mo", 0.0301, 0.3229, 0.0492], ["S", 0.6982, 0.9896, 0.9867], ["S", 0.6958, 0.9903, 0.1096], ["O", 0.6612, 0.5045, 0.6444], ["La", 0.6545, 0.5833, 0.5618], ["La", 0.19, 0.0412, 0.3288], ["Dy", 0.6662, 0.9169, 0.4878], ["La", 0.3199, 0.5472, 0.504], ["La", 0.1328, 0.6526, 0.4099], ["O", 0.6231, 0.8667, 0.4028], ["O", 0.4243, 0.4158, 0.5273], ["O", 0.4166, 0.6079, 0.6498], ["Dy", 0.5835, 0.7318, 0.2355], ["O", 0.3085, 0.5266, 0.3014], ["O", 0.4152, 0.3218, 0.7653], ["O", 0.4151, 0.2634, 0.6548], ["Dy", 0.6511, 0.3591, 0.7969], ["La", 0.4572, 0.9945, 0.3946], ["O", 0.3333, 0.5535, 0.8116], ["O", 0.4995, 0.8228, 0.2963], ["O", 0.8772, 0.0787, 0.7139], ["O", 0.0258, 0.3062, 0.231], ["La", 0.3621, 0.2491, 0.4541], ["La", 0.5727, 0.7049, 0.8137], ["O", 0.0066, 0.1282, 0.5875], ["Dy", 0.9081, 0.3913, 0.2786], ["O", 0.1292, 0.0979, 0.7901], ["O", 0.2951, 0.227, 0.2632], ["O", 0.9245, 0.3803, 0.6413], ["O", 0.4893, 0.1241, 0.3209], ["La", 0.8787, 0.6914, 0.3213], ["O", 0.6466, 0.6528, 0.3073], ["O", 0.4499, 0.1506, 0.5586], ["Dy", 0.1795, 0.8268, 0.6717], ["Dy", 0.8496, 0.0319, 0.3842], ["O", 0.7276, 0.3944, 0.5528], ["O", 0.1823, 0.3142, 0.4543], ["O", 0.8918, 0.9884, 0.467], ["O", 0.9891, 0.7086, 0.6201], ["O", 0.7401, 0.0846, 0.5524], ["Dy", 0.2958, 0.9275, 0.5376], ["Dy", 0.7876, 0.8458, 0.7107], ["O", 0.1385, 0.7471, 0.4923], ["O", 0.0549, 0.3244, 0.8234], ["O", 0.9169, 0.6414, 0.4078], ["Dy", 0.9301, 0.0954, 0.259], ["O", 0.9704, 0.8079, 0.7228], ["O", 0.3941, 0.3637, 0.3732], ["O", 0.2338, 0.8269, 0.3421], ["O", 0.3744, 0.6482, 0.2014], ["O", 0.9536, 0.8992, 0.3719], ["O", 0.3019, 0.8077, 0.6063], ["O", 0.7749, 0.1492, 0.4421], ["Dy", 0.597, 0.0461, 0.2642], ["La", 0.528, 0.8317, 0.6169], ["Dy", 0.1784, 0.4862, 0.6522], ["O", 0.1263, 0.6143, 0.7107], ["O", 0.8668, 0.7367, 0.5243], ["La", 0.0252, 0.8619, 0.8084], ["O", 0.5493, 0.4578, 0.8574], ["O", 0.3289, 0.9867, 0.7294], ["O", 0.6197, 0.0726, 0.6532], ["O", 0.9955, 0.9194, 0.2589], ["O", 0.0372, 0.0118, 0.8924], ["Dy", 0.4953, 0.6759, 0.3568], ["O", 0.6958, 0.2707, 0.2306], ["Dy", 0.854, 0.154, 0.6364], ["Dy", 0.5534, 0.0517, 0.7363], ["La", 0.1117, 0.5499, 0.8006], ["Dy", 0.19, 0.3764, 0.3683], ["O", 0.0191, 0.4331, 0.3567], ["La", 0.8671, 0.5419, 0.6949], ["La", 0.2564, 0.2208, 0.5886], ["O", 0.3177, 0.5982, 0.413], ["O", 0.5402, 0.5019, 0.2158], ["La", 0.8055, 0.3717, 0.4076], ["La", 0.8621, 0.1165, 0.8006], ["O", 0.7609, 0.8455, 0.6274], ["Dy", 0.6017, 0.2705, 0.6299], ["O", 0.1502, 0.4522, 0.5662], ["La", 0.9775, 0.2236, 0.5049], ["O", 0.7929, 0.1331, 0.3119], ["O", 0.2509, 0.0214, 0.4183], ["O", 0.9791, 0.4383, 0.4739], ["O", 0.0106, 0.6126, 0.2623], ["O", 0.6084, 0.8808, 0.7514], ["La", 0.2544, 0.7232, 0.2629], ["Dy", 0.6313, 0.1858, 0.5122], ["O", 0.4779, 0.955, 0.4888], ["O", 0.5639, 0.2314, 0.4365], ["Dy", 0.0055, 0.8636, 0.4566], ["La", 0.2704, 0.3223, 0.8302], ["La", 0.5267, 0.356, 0.2999], ["La", 0.2694, 0.4024, 0.2239], ["O", 0.2205, 0.3262, 0.6789], ["O", 0.3815, 0.9539, 0.2208], ["O", 0.1505, 0.7546, 0.8518], ["O", 0.6556, 0.3031, 0.7165], ["O", 0.1467, 0.0101, 0.5262], ["O", 0.7597, 0.4358, 0.325], ["O", 0.1615, 0.0071, 0.6406], ["La", 0.9777, 0.5564, 0.551], ["Dy", 0.4757, 0.4687, 0.694], ["O", 0.5454, 0.7273, 0.535], ["Dy", 0.2493, 0.1401, 0.7158], ["O", 0.6683, 0.169, 0.8074], ["O", 0.7229, 0.9547, 0.2224], ["O", 0.0542, 0.163, 0.3361], ["O", 0.824, 0.8855, 0.8269], ["O", 0.6461, 0.6317, 0.7456], ["Dy", 0.9704, 0.9006, 0.5885], ["O", 0.8738, 0.5174, 0.7883], ["H", 0.7039, 0.2876, 0.1933], ["H", 0.0181, 0.8943, 0.2254], ["H", 0.5824, 0.4753, 0.1883], ["H", 0.3572, 0.0269, 0.2191], ["H", 0.5838, 0.474, 0.8931], ["H", 0.2246, 0.8005, 0.8773], ["H", 0.0529, 0.9778, 0.9253], ["H", 0.9357, 0.9599, 0.8854]]}, "definitions": "The barrier for holes is the channel's valence edge less the insulator's, and that for electrons is the insulator's conduction edge less the channel's. By our own rule, the glass's valence edge passes over one filled level for every 20 anions, which in oxides usually puts it 0.2 to 0.7 eV under the highest, and with nitrogen can put it further. Its conduction edge passes over up to as many empty levels that are spread over fewer than ten atoms.", "run_times": ["r²SCAN and HSE06 on the channel in our DFT code, 2 runs (3 to 12 atoms): 8 to 30 s each on 16 vCPUs (AMD EPYC, Intel Xeon).", "melt, quench and vibrations of the glass with PET-MAD, 6 runs (95 atoms): 1,650 to 1,878 s each on 4 vCPUs (AMD EPYC).", "r²SCAN relaxation of the glass in our DFT code, 6 runs (95 atoms): 185 to 616 s each on 16 vCPUs (AMD EPYC, Intel Xeon).", "levels of the glass in our DFT code, once with HSE06 and twice with dielectric-dependent PBE0, 6 runs (95 atoms): 263 to 731 s each on 16 vCPUs (AMD EPYC, Intel Xeon).", "melt and quench of the film with PET-MAD, 16 runs (117 atoms): 627 to 2,096 s each on 4 vCPUs (AMD EPYC, Intel Xeon).", "relaxation of the sheet on the film with PET-MAD and D3, 16 runs (153 atoms): 317 to 634 s each on 4 vCPUs (AMD EPYC).", "r²SCAN+rVV10 relaxation of the stack in our DFT code, 16 runs (153 atoms): 85 to 170 s each on 16 vCPUs (AMD EPYC)."]}